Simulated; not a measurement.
{"series": "Selective deposition: a molecule's loss from a layer of PhSH [benzenethiol] on each surface, by H₂O [water]", "what_changes": "the surface", "about": "These values are gathered from the members' own records, and the series may have further members that aren't given here. A pair of members is compared in the methods that have both. The methods disagree on it if two put it in opposite orders, each by more than any stated margin, and it's otherwise too close to tell if one is within that margin. Signs are counted likewise. A percentage is null where the mean size is within the margin. Agreement between methods doesn't show that they're right.", "quantities": [{"quantity": "the energy of the fastest reaction's top, from the reactants, in eV", "methods_and_checks": ["Each member is the first loss from one small, full layer, of a molecule from its better-held half (or of the nearest pairs, for a disulfide). A molecule's going back as it came is left out of the losses by heat. Which sorts were searched depends on what lies near those molecules, such as a proton of the face's, so a difference between members may be their packings' doing. A lower path, or another reaction altogether, may exist. Plane-wave PAW DFT on slabs in the DFT code. Learned potentials proposed the structures, r²SCAN+rVV10 converged them, and any other method is a single point on those. Energies have no zero-point terms. The fastest of the searched reactions is taken for each member, by transition-state theory at 250 °C and 10 Pa, so its sort can change along the series. No rate can exceed the gas's collisions with a site. A star marks what is bound to the surface, and an amorphous face is one small patch, whose sites may not be typical. A product can fall back until its by-product leaves, or until a further step uses it up, which is assumed to take a second. An H atom that splits off an arriving molecule on a metal is assumed not to return. This method's transition states missed our check against measurements: r²SCAN+rVV10 put 18 of 19, mostly of small molecules on silicon and metals, lower against the gas than experiments do, and was off by 0.38 eV on average (76% of their mean size, or 3.7 decades in a rate at 250 °C), and rev-vdW-DF2 by 0.30 eV (59%). A second check judged r²SCAN+rVV10's mean errors by pass marks that we fixed beforehand. Its measurements are mostly of small molecules, and its desorptions mostly of weakly bound ones, near 200 K. The 55 free-energy barriers to desorption from metals were 22% off, mostly too high, which passes, but is no better than guessing one value for all (rev-vdW-DF2 was 30% off, mostly too low, and misses). Without Au and Ag r²SCAN+rVV10's error is 32%, which would miss. The 31 on bare oxides and graphite were 18% off, which passes (rev-vdW-DF2 was 29% off, and misses). The 20 prefactors of desorption were 1.5 decades off, mostly too high, which only just passes, but is no better than guessing one value for all. The 16 free-energy barriers to a first reaction on metals were 26% off, mostly too low, which misses (rev-vdW-DF2 was 26% off, mostly too low, and misses). The 14 free-energy barriers to a layer's decomposition on metals were 51% off, mostly too high, which misses, and is no better than guessing one value for all (rev-vdW-DF2 was 50% off, and misses). The worst was four times too high, in a perfect layer that left its fragments no free site, and 3 more layers gave no value. The 10 chances that a precursor reacts at a collision were 4.2 decades off, too high in 8, which misses, and is no better than guessing one value for all (rev-vdW-DF2 was 4.0 decades off, too high in 8, and misses). About half of those references are our estimates from the dose that saturates a face, whereas the calculation is for its best site. The 12 chances that H₂ or CH₄ reacts at a collision with a metal were 1.6 decades off, too high in 12, which passes (rev-vdW-DF2 was 1.0 decades off, too high in 10, and passes). The 43 full layers' densities were 27% off, which misses. On metals the outcome was right for 42 of 43 molecules that react on heating, and 18 of 27 that leave whole, which misses. Another 5 of its slowest cases hadn't ended. No rate was checked for a precursor of Mo, Ru or Hf, on a native oxide, or for any precursor on a layer. These are calculated steps on ideal slabs, and no forecast of whether or where a film grows, even where the methods agree. A rule that we built on such steps called 22 of 50 published cases of selective deposition rightly (44%), where always saying “no selectivity” gets 25."], "members": [{"member": "amorphous HfO₂ with 6.7 OH per nm²", "note": "C₆H₅S* + H₂O → PhSH + OH*. A stretch of its way has no located saddle, and a higher one may lie there. Its top has no imaginary vibration among the atoms that were moved, so it's very flat, or needs more of the face to move. Where a top has no imaginary vibration, its softest one is taken as the reaction's. The layer is crowded, in that its weakest molecule gains 0.7 eV less than a lone one in r²SCAN+rVV10. Any one molecule's loss can relieve that, so a fast loss may only thin the layer. ", "r²SCAN+rVV10": 0.15, "rev-vdW-DF2": 0.27, "optB88-vdW": 0.24, "HSE06-D3(BJ)": 0.3, "ωB97M-V": 0.24}, {"member": "amorphous Si₃N₄ with 4.3 NH₂ and 4.3 NH per nm²", "note": "C₆H₅S* + H₂O → PhSH + OH*. The layer is crowded, in that its weakest molecule gains 0.4 eV less than a lone one in r²SCAN+rVV10. Any one molecule's loss can relieve that, so a fast loss may only thin the layer.", "r²SCAN+rVV10": 0.84, "rev-vdW-DF2": 0.83, "optB88-vdW": 0.81, "HSE06-D3(BJ)": 1.07, "ωB97M-V": 1.0}, {"member": "bare Cu(111)", "note": "C₆H₅S* + H₂O → PhSH + OH*. In r²SCAN+rVV10 its products lie 0.30 eV above that top, which can matter more to its rate. Its cell is the wider one. The face has rearranged under the bound molecule, in that 3 of its Cu–S bonds parted. The binding includes that, and no barrier to it was searched for. The layer is crowded, in that its weakest molecule gains 0.5 eV less than a lone one in r²SCAN+rVV10. Any one molecule's loss can relieve that, so a fast loss may only thin the layer.", "r²SCAN+rVV10": 0.69, "rev-vdW-DF2": 0.76, "optB88-vdW": 0.69}]}, {"quantity": "the fastest reaction's barrier from the bound molecule, in eV", "methods_and_checks": ["Each member is the first loss from one small, full layer, of a molecule from its better-held half (or of the nearest pairs, for a disulfide). A molecule's going back as it came is left out of the losses by heat. Which sorts were searched depends on what lies near those molecules, such as a proton of the face's, so a difference between members may be their packings' doing. A lower path, or another reaction altogether, may exist. Plane-wave PAW DFT on slabs in the DFT code. Learned potentials proposed the structures, r²SCAN+rVV10 converged them, and any other method is a single point on those. Energies have no zero-point terms. The fastest of the searched reactions is taken for each member, by transition-state theory at 250 °C and 10 Pa, so its sort can change along the series. No rate can exceed the gas's collisions with a site. A star marks what is bound to the surface, and an amorphous face is one small patch, whose sites may not be typical. A product can fall back until its by-product leaves, or until a further step uses it up, which is assumed to take a second. An H atom that splits off an arriving molecule on a metal is assumed not to return. This method's transition states missed our check against measurements: r²SCAN+rVV10 put 18 of 19, mostly of small molecules on silicon and metals, lower against the gas than experiments do, and was off by 0.38 eV on average (76% of their mean size, or 3.7 decades in a rate at 250 °C), and rev-vdW-DF2 by 0.30 eV (59%). A second check judged r²SCAN+rVV10's mean errors by pass marks that we fixed beforehand. Its measurements are mostly of small molecules, and its desorptions mostly of weakly bound ones, near 200 K. The 55 free-energy barriers to desorption from metals were 22% off, mostly too high, which passes, but is no better than guessing one value for all (rev-vdW-DF2 was 30% off, mostly too low, and misses). Without Au and Ag r²SCAN+rVV10's error is 32%, which would miss. The 31 on bare oxides and graphite were 18% off, which passes (rev-vdW-DF2 was 29% off, and misses). The 20 prefactors of desorption were 1.5 decades off, mostly too high, which only just passes, but is no better than guessing one value for all. The 16 free-energy barriers to a first reaction on metals were 26% off, mostly too low, which misses (rev-vdW-DF2 was 26% off, mostly too low, and misses). The 14 free-energy barriers to a layer's decomposition on metals were 51% off, mostly too high, which misses, and is no better than guessing one value for all (rev-vdW-DF2 was 50% off, and misses). The worst was four times too high, in a perfect layer that left its fragments no free site, and 3 more layers gave no value. The 10 chances that a precursor reacts at a collision were 4.2 decades off, too high in 8, which misses, and is no better than guessing one value for all (rev-vdW-DF2 was 4.0 decades off, too high in 8, and misses). About half of those references are our estimates from the dose that saturates a face, whereas the calculation is for its best site. The 12 chances that H₂ or CH₄ reacts at a collision with a metal were 1.6 decades off, too high in 12, which passes (rev-vdW-DF2 was 1.0 decades off, too high in 10, and passes). The 43 full layers' densities were 27% off, which misses. On metals the outcome was right for 42 of 43 molecules that react on heating, and 18 of 27 that leave whole, which misses. Another 5 of its slowest cases hadn't ended. No rate was checked for a precursor of Mo, Ru or Hf, on a native oxide, or for any precursor on a layer. These are calculated steps on ideal slabs, and no forecast of whether or where a film grows, even where the methods agree. A rule that we built on such steps called 22 of 50 published cases of selective deposition rightly (44%), where always saying “no selectivity” gets 25."], "members": [{"member": "amorphous HfO₂ with 6.7 OH per nm²", "note": "C₆H₅S* + H₂O → PhSH + OH*. A stretch of its way has no located saddle, and a higher one may lie there. Its top has no imaginary vibration among the atoms that were moved, so it's very flat, or needs more of the face to move. Where a top has no imaginary vibration, its softest one is taken as the reaction's. The layer is crowded, in that its weakest molecule gains 0.7 eV less than a lone one in r²SCAN+rVV10. Any one molecule's loss can relieve that, so a fast loss may only thin the layer. ", "r²SCAN+rVV10": 1.27, "rev-vdW-DF2": 1.24, "optB88-vdW": 1.28, "HSE06-D3(BJ)": 1.29, "ωB97M-V": 1.38}, {"member": "amorphous Si₃N₄ with 4.3 NH₂ and 4.3 NH per nm²", "note": "C₆H₅S* + H₂O → PhSH + OH*. The layer is crowded, in that its weakest molecule gains 0.4 eV less than a lone one in r²SCAN+rVV10. Any one molecule's loss can relieve that, so a fast loss may only thin the layer.", "r²SCAN+rVV10": 1.19, "rev-vdW-DF2": 1.12, "optB88-vdW": 1.13, "HSE06-D3(BJ)": 1.37, "ωB97M-V": 1.25}, {"member": "bare Cu(111)", "note": "C₆H₅S* + H₂O → PhSH + OH*. In r²SCAN+rVV10 its products lie 0.30 eV above that top, which can matter more to its rate. Its cell is the wider one. The face has rearranged under the bound molecule, in that 3 of its Cu–S bonds parted. The binding includes that, and no barrier to it was searched for. The layer is crowded, in that its weakest molecule gains 0.5 eV less than a lone one in r²SCAN+rVV10. Any one molecule's loss can relieve that, so a fast loss may only thin the layer.", "r²SCAN+rVV10": 0.74, "rev-vdW-DF2": 0.62, "optB88-vdW": 0.58}]}, {"quantity": "the fastest reaction's effective free-energy barrier G at 250 °C and 10 Pa, in eV, such that its rate for a site is (kT/h) exp(−G/kT)", "methods_and_checks": ["Each member is the first loss from one small, full layer, of a molecule from its better-held half (or of the nearest pairs, for a disulfide). A molecule's going back as it came is left out of the losses by heat. Which sorts were searched depends on what lies near those molecules, such as a proton of the face's, so a difference between members may be their packings' doing. A lower path, or another reaction altogether, may exist. Plane-wave PAW DFT on slabs in the DFT code. Learned potentials proposed the structures, r²SCAN+rVV10 converged them, and any other method is a single point on those. Energies have no zero-point terms. The fastest of the searched reactions is taken for each member, by transition-state theory at 250 °C and 10 Pa, so its sort can change along the series. No rate can exceed the gas's collisions with a site. A star marks what is bound to the surface, and an amorphous face is one small patch, whose sites may not be typical. A product can fall back until its by-product leaves, or until a further step uses it up, which is assumed to take a second. An H atom that splits off an arriving molecule on a metal is assumed not to return. This method's transition states missed our check against measurements: r²SCAN+rVV10 put 18 of 19, mostly of small molecules on silicon and metals, lower against the gas than experiments do, and was off by 0.38 eV on average (76% of their mean size, or 3.7 decades in a rate at 250 °C), and rev-vdW-DF2 by 0.30 eV (59%). A second check judged r²SCAN+rVV10's mean errors by pass marks that we fixed beforehand. Its measurements are mostly of small molecules, and its desorptions mostly of weakly bound ones, near 200 K. The 55 free-energy barriers to desorption from metals were 22% off, mostly too high, which passes, but is no better than guessing one value for all (rev-vdW-DF2 was 30% off, mostly too low, and misses). Without Au and Ag r²SCAN+rVV10's error is 32%, which would miss. The 31 on bare oxides and graphite were 18% off, which passes (rev-vdW-DF2 was 29% off, and misses). The 20 prefactors of desorption were 1.5 decades off, mostly too high, which only just passes, but is no better than guessing one value for all. The 16 free-energy barriers to a first reaction on metals were 26% off, mostly too low, which misses (rev-vdW-DF2 was 26% off, mostly too low, and misses). The 14 free-energy barriers to a layer's decomposition on metals were 51% off, mostly too high, which misses, and is no better than guessing one value for all (rev-vdW-DF2 was 50% off, and misses). The worst was four times too high, in a perfect layer that left its fragments no free site, and 3 more layers gave no value. The 10 chances that a precursor reacts at a collision were 4.2 decades off, too high in 8, which misses, and is no better than guessing one value for all (rev-vdW-DF2 was 4.0 decades off, too high in 8, and misses). About half of those references are our estimates from the dose that saturates a face, whereas the calculation is for its best site. The 12 chances that H₂ or CH₄ reacts at a collision with a metal were 1.6 decades off, too high in 12, which passes (rev-vdW-DF2 was 1.0 decades off, too high in 10, and passes). The 43 full layers' densities were 27% off, which misses. On metals the outcome was right for 42 of 43 molecules that react on heating, and 18 of 27 that leave whole, which misses. Another 5 of its slowest cases hadn't ended. No rate was checked for a precursor of Mo, Ru or Hf, on a native oxide, or for any precursor on a layer. These are calculated steps on ideal slabs, and no forecast of whether or where a film grows, even where the methods agree. A rule that we built on such steps called 22 of 50 published cases of selective deposition rightly (44%), where always saying “no selectivity” gets 25."], "members": [{"member": "amorphous HfO₂ with 6.7 OH per nm²", "note": "C₆H₅S* + H₂O → PhSH + OH*. A stretch of its way has no located saddle, and a higher one may lie there. Its top has no imaginary vibration among the atoms that were moved, so it's very flat, or needs more of the face to move. Where a top has no imaginary vibration, its softest one is taken as the reaction's. In r²SCAN+rVV10 that rate is 10^-1.9 s⁻¹. The layer is crowded, in that its weakest molecule gains 0.7 eV less than a lone one in r²SCAN+rVV10. Any one molecule's loss can relieve that, so a fast loss may only thin the layer. ", "r²SCAN+rVV10": 1.55, "rev-vdW-DF2": 1.67, "optB88-vdW": 1.63, "HSE06-D3(BJ)": 1.69, "ωB97M-V": 1.64}, {"member": "amorphous Si₃N₄ with 4.3 NH₂ and 4.3 NH per nm²", "note": "C₆H₅S* + H₂O → PhSH + OH*. In r²SCAN+rVV10 that rate is 10^-7.3 s⁻¹. The layer is crowded, in that its weakest molecule gains 0.4 eV less than a lone one in r²SCAN+rVV10. Any one molecule's loss can relieve that, so a fast loss may only thin the layer.", "r²SCAN+rVV10": 2.11, "rev-vdW-DF2": 2.09, "optB88-vdW": 2.08, "HSE06-D3(BJ)": 2.34, "ωB97M-V": 2.27}, {"member": "bare Cu(111)", "note": "C₆H₅S* + H₂O → PhSH + OH*. In r²SCAN+rVV10 its products lie 0.30 eV above that top, which can matter more to its rate. In r²SCAN+rVV10 that rate is 10^-4.4 s⁻¹. Its cell is the wider one. The face has rearranged under the bound molecule, in that 3 of its Cu–S bonds parted. The binding includes that, and no barrier to it was searched for. The layer is crowded, in that its weakest molecule gains 0.5 eV less than a lone one in r²SCAN+rVV10. Any one molecule's loss can relieve that, so a fast loss may only thin the layer.", "r²SCAN+rVV10": 1.82, "rev-vdW-DF2": 1.89, "optB88-vdW": 1.82}]}]}